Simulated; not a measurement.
{"material": "amorphous Co₈₀B₂₀", "nominal_atomic_percent": {"B": 20, "Co": 80}, "how_its_cells_were_made": "The learned potential PET-OMat-S 1.0 cooled 4 melts of about 100 atoms (starting temperature 2400 to 2700 K) at 66 to 75 K/ps, with its pressure corrected to DFT's, to 45% of their starting temperature, and then to 300 K in a few ps. VASP, in r²SCAN at one k-point, with collinear spin from a ferromagnetic start, then relaxed each glass's atoms and volume at 0 K. So fast a quench leaves more disorder than a real glass has, and the composition may really crystallise or unmix.", "cell": "Number 4 of 4. One cell's values scatter about the glass's.", "atoms_in_the_cell": {"B": 20, "Co": 80}, "structure": {"method": "A learned potential's quench, relaxed in r²SCAN by VASP.", "cubic_cell_side_angstrom": 9.92, "positions_angstrom": {"B": [[6.49, 2.34, 2.16], [4.88, 1.48, 1.99], [6.91, 0.9, 9.31], [2.51, 8.44, 8.86], [1.14, 8.92, 0.14], [8.62, 5.46, 6.69], [1.92, 1.79, 2.9], [6.09, 0.08, 5.42], [1.41, 3.96, 5.75], [0.33, 0.67, 5.33], [2.72, 3.81, 1.32], [5.69, 4.29, 5.83], [6.86, 7.1, 3.48], [4.37, 9.9, 0.89], [7.92, 9.59, 0.23], [7.77, 0.91, 3.03], [6.4, 7.11, 5.14], [6.03, 7.0, 8.09], [2.1, 8.56, 3.05], [3.05, 5.54, 8.85]], "Co": [[8.45, 2.05, 1.47], [9.77, 5.03, 5.1], [4.87, 5.85, 4.73], [4.1, 9.36, 7.87], [3.44, 6.99, 3.02], [7.72, 2.78, 3.82], [5.25, 8.42, 4.19], [0.19, 8.82, 3.96], [7.98, 2.19, 8.02], [8.27, 7.21, 7.88], [9.84, 1.43, 3.4], [8.95, 9.63, 1.96], [5.5, 4.98, 9.6], [2.02, 0.36, 4.3], [1.6, 3.57, 3.83], [2.95, 8.37, 1.01], [3.82, 9.73, 2.84], [7.68, 3.66, 6.15], [6.47, 0.36, 1.35], [1.95, 2.03, 6.04], [3.71, 1.87, 7.51], [2.52, 5.68, 5.37], [4.42, 5.32, 7.37], [9.13, 8.06, 9.91], [4.84, 3.52, 1.5], [3.09, 1.84, 1.24], [2.53, 7.04, 7.42], [5.65, 5.85, 2.32], [6.77, 8.53, 6.57], [6.71, 2.85, 0.03], [9.86, 3.7, 7.39], [4.9, 1.4, 9.53], [9.86, 0.77, 9.77], [4.29, 7.2, 9.12], [8.41, 7.05, 5.25], [9.37, 4.04, 2.82], [2.29, 4.28, 7.45], [5.76, 3.37, 7.77], [1.34, 5.31, 1.99], [3.67, 3.52, 9.29], [7.61, 9.03, 4.04], [0.89, 2.74, 1.46], [8.9, 6.34, 2.92], [0.64, 7.73, 1.81], [5.58, 3.67, 3.74], [7.37, 4.46, 1.56], [9.19, 9.07, 6.14], [3.48, 4.65, 3.16], [2.52, 0.41, 9.4], [1.39, 0.18, 1.82], [6.12, 8.87, 9.16], [1.1, 6.66, 3.85], [7.91, 1.07, 5.6], [7.77, 4.75, 8.55], [0.28, 5.91, 8.03], [0.67, 7.23, 6.09], [1.44, 4.47, 9.69], [3.7, 2.11, 3.76], [5.93, 0.98, 3.7], [3.52, 5.72, 0.93], [4.66, 7.49, 6.49], [1.53, 2.35, 8.73], [6.02, 0.77, 7.4], [2.02, 9.63, 6.69], [1.55, 6.82, 9.74], [2.83, 8.09, 5.04], [0.55, 8.59, 8.12], [8.24, 9.69, 8.18], [5.68, 2.24, 5.63], [7.28, 5.18, 4.25], [3.74, 3.64, 5.59], [7.5, 7.89, 1.8], [9.67, 2.67, 5.29], [5.17, 7.96, 1.42], [4.1, 0.33, 5.55], [6.66, 5.86, 6.6], [9.25, 5.76, 0.56], [6.93, 6.67, 0.0], [9.23, 3.4, 9.71], [0.05, 1.13, 7.32]]}}, "density": {"method": "The volume that VASP's r²SCAN gave after the learned potential's quench.", "known_error": "Against 31 measured amorphous metals it was 3% high on average, and its root-mean-square error in a change was 9%.", "g_per_cm3": 8.39}}